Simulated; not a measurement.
{"formula": "YPtSb", "space_group": "F-43m", "property": "relaxed structure and ground state", "method": {"name": "revPBE+D3", "program": "dft", "in_general": "The crystal is relaxed with density functional theory in a plane-wave PAW code, using revPBE+D3, with spin. That is revPBE, a GGA functional, with the D3(BJ) correction for dispersion forces. DFT starts from a learned potential's guess (PET-MAD or PET-OMat) where that lies near the starting structure, and from the starting structure too where the guess goes far. A few collinear magnetic orders are tried wherever a moment survives, and the relaxation keeps the starting symmetry unless such an order lowers it. All this is at 0 K, for perfectly ordered crystals, without zero-point energy, spin–orbit coupling or a Hubbard U."}, "values": {"volume_Å3_per_atom": 22.93, "density_g_per_cm3": 9.79, "formation_energy_eV_per_atom": -1.181, "band_gap_eV": 0.52, "least_direct_gap_eV": 0.52, "magnetic_order": "none"}, "structure": {"cell": {"a": 6.505}, "sites": [["Y", "4a", 0, 0, 0], ["Pt", "4c", 0.25, 0.25, 0.25], ["Sb", "4b", 0.5, 0.5, 0.5]], "relaxed_in": "revPBE+D3", "starting_structure": "a measured one from the Crystallography Open Database", "before_relaxation": {"space_group": "F-43m", "cell": {"a": 6.516}, "sites": [["Y", "4a", 0, 0, 0], ["Pt", "4c", 0.25, 0.25, 0.25], ["Sb", "4b", 0.5, 0.5, 0.5]]}}, "measured": ["Measured at an unlisted temperature: a = 6.516 Å (Proc. Rare Earth Res. Conf., 11th 2, 642, 1974; COD 1537831). The relaxed volume is 0.5% smaller."], "notes_on_the_results": {"notes": ["Relaxed YPtSb: space group F-43m, 3 atoms in the primitive cell, 22.93 Å³ per atom, 9.79 g/cm³", "Neighbours: Y has 4 Pt at 2.82 Å and 6 Sb at 3.25 Å. Pt has 4 Sb at 2.82 Å and 4 Y at 2.82 Å. Sb has 4 Pt at 2.82 Å and 6 Y at 3.25 Å.", "Formation energy: −1.181 eV per atom, from hcp Y (space group P6_3/mmc), fcc Pt (space group Fm-3m) and rhombohedral Sb (space group R-3m).", "Magnetism: no moments survive from a start with parallel spins.", "Band gap (revPBE+D3): 0.52 eV, direct, at Γ."]}, "run_times": {"this_calculation": ["revPBE+D3 single point, 2 runs (3 atoms): 6 s (5×5×5 k-mesh, spin-polarised) and 7 s (8×8×8 k-mesh) on 4 vCPUs (Intel Xeon).", "revPBE+D3 relaxation (3 atoms, 7×7×7 k-mesh, 5 steps): 4 s on 4 vCPUs (Intel Xeon).", "revPBE+D3 single point with band energies, 2 runs (3 atoms, 7×7×7 k-mesh): 3 s (bands at 2 k-points) and 5 s (bands at 72 k-points) on 4 vCPUs (Intel Xeon).", "s-dftd3, D3 dispersion energies at several volumes (3 atoms): 1 s on 4 vCPUs (AMD EPYC).", "Together these used 1.7 vCPU-minutes."]}}